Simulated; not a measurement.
{"material": "amorphous Si₄O₅N₂", "defect": "Mo in place of Si", "method": "These results are calculated by density functional theory, in the hybrid HSE06 unless a key names another functional. The film is modelled by 6 periodic cells, with no surface, which were chosen from 32 for a low energy, a wide gap and few dangling bonds. First learned NEP potentials quenched them from the melt at about 4 K/ps and a chosen density, with springs against gas molecules, and the learned PET-MAD-S 1.6 annealed those. r²SCAN then aged each by keeping whichever of over 100 local disturbances lowered it, and r²SCAN+rVV10 relaxed it to zero stress. Plain r²SCAN then relaxed its atoms once more. Each site is a random Si atom of a cell. The film only relaxes about the defect, and isn't melted or annealed with it, so an impurity that was there during growth may be bonded otherwise. Our plane-wave PAW DFT code relaxed each charge at fixed volume and spin, first in r²SCAN (500 eV) from distorted starts and from the neighbouring charges' structures, and then in HSE06 (450 eV) from the best of those, at the k-point (¼, ¼, ¼), with Γ too for the band edges. Spin–orbit coupling and zero-point motion are left out. Charged cells have Kumagai and Oba's correction, and vertical levels that of Gake et al., both in our own code, with the film's dielectric constants from perturbation theory in r²SCAN, at Γ in one to three of its cells.", "known_error": "In our tests, mostly on vacancies, H and main-group guests in oxides and nitrides, a site's thermodynamic level in HSE06 moved by 0.05 eV in VASP at the same structures (root mean square), by 0.2 in a cell four times as large, and by 0.2 with 60% more starts, which moved a mean of six sites by 0.1. Most hardly moved, and a few by 1 eV or more. Those starts moved HSE06's vertical levels by 0.4 eV, and formation energies in both HSE06 and r²SCAN by 0.2, apart from two sites in Si₃N₄. Where we compared them, HSE06's gaps of such cells lay from about 1.5 eV under measured ones (SiO₂ and AlN) to about 1 over (Nb₂O₅), so whether a level near an edge is in a real film's gap isn't settled.", "check_against_measurements": "We found no measured level of an identified defect in an amorphous nitride. In HSE06, eleven vertical levels in amorphous oxides were 0.9 eV from measured absorption, photoemission and detrapping energies (root mean square), which misses our bar of 0.6, though an absorption also has the attraction that these leave out. The error in a change was 1.2 eV, against 2.1 for predicting none. HSE06's thermodynamic levels in two silicate glasses failed against redox potentials in melts: under 80% of pairs were in order, and changes were worse than predicting none. A melt compensates each charge and these cells don't, and the errors follow the defect's charge, by about 1 eV for each unit.", "warnings": ["Some of these results are doubtful; see the notes after them."], "definitions": "A level is the Fermi level at which two relaxed charges are equal in energy, whatever barrier lies between them. A vertical level keeps the atoms of its first charge, and has no attraction between electron and hole. Each method's edges are its own highest filled and lowest empty levels of the same cell with nothing added. They can be tail states, and they and the film's own traps can lie on the miscoordinated atoms that a fast quench leaves. U is the level at which a charge gains an electron less that at which it loses one. It is given only at sites where every carrier is on or beside the defect, and the spin on the Mo changes in both steps with no bond between anions made or broken, so its mean needn't be the difference of the mean levels. A carrier counts as spread if under about half of it lies in a sphere of 15 atoms' volume. So small a cell can't hold a shallow, hydrogen-like state. A state with no unpaired electron is spin-restricted. Each method has its own state of each charge, which is the lowest that it found, except that one with a spread carrier has to be 0.7 eV lower to count, and one with a carrier trapped elsewhere 0.5 eV. Charges that weren't tried can be lower, as the film itself can trap further carriers. A bond is any contact within 0.45 Å of the covalent radii's sum that no third atom bridges at over 80°. Formation energies have the Fermi level at the method's own valence edge, and exchange atoms with bcc Mo and Si. They leave out what the glass itself gained, where undoing the defect shows a gain. If the Mo held all the change, its formal valence would be the charge plus 4.", "charges_tried": ["+2", "+1", "0", "−1"], "sites": 6, "levels": [{"charges": "+2/+1", "above_valence_edge_in_hse06_ev": {"mean": -0.22, "standard_deviation": 0.26, "sites": 6}, "below_conduction_edge_in_hse06_ev": {"mean": 5.67, "standard_deviation": 0.39, "sites": 6}, "above_valence_edge_by_site_in_hse06_ev": [-0.11, 0.1, -0.18, -0.51, -0.55, -0.07], "above_valence_edge_in_r2scan_ev": {"mean": -0.64, "standard_deviation": 0.26, "sites": 6}, "notes_on_hse06": ["At 5 of the 6 sites it lies below the valence edge, so charge +2 is at best metastable."]}, {"charges": "+1/0", "above_valence_edge_in_hse06_ev": {"mean": 1.81, "standard_deviation": 0.47, "sites": 6}, "below_conduction_edge_in_hse06_ev": {"mean": 3.65, "standard_deviation": 0.25, "sites": 6}, "above_valence_edge_by_site_in_hse06_ev": [2.23, 2.12, 1.24, 2.01, 1.17, 2.09], "above_valence_edge_in_r2scan_ev": {"mean": 1.31, "standard_deviation": 0.47, "sites": 6}}, {"charges": "0/−1", "above_valence_edge_in_hse06_ev": {"mean": 3.77, "standard_deviation": 0.28, "sites": 6}, "below_conduction_edge_in_hse06_ev": {"mean": 1.69, "standard_deviation": 0.18, "sites": 6}, "above_valence_edge_by_site_in_hse06_ev": [4.04, 3.7, 3.53, 4.13, 3.41, 3.8], "above_valence_edge_in_r2scan_ev": {"mean": 3.14, "standard_deviation": 0.33, "sites": 6}}], "vertical_levels": [{"from_charge": "+2", "to_charge": "+1", "above_valence_edge_in_hse06_ev": {"mean": 1.1, "standard_deviation": 0.52, "sites": 6}, "below_conduction_edge_in_hse06_ev": {"mean": 4.36, "standard_deviation": 0.49, "sites": 6}, "above_valence_edge_by_site_in_hse06_ev": [0.81, 1.11, 0.78, 1.96, 0.53, 1.39]}, {"from_charge": "+1", "to_charge": "+2", "above_valence_edge_in_hse06_ev": {"mean": -1.11, "standard_deviation": 0.31, "sites": 3}, "below_conduction_edge_in_hse06_ev": {"mean": 6.55, "standard_deviation": 0.38, "sites": 3}, "above_valence_edge_by_site_in_hse06_ev": [-1.0, -0.86, -1.45, null, null, null], "notes_on_hse06": ["At 3 of the 6 sites it lies within the valence band.", "At 3 of the 6 sites there is no value, as a carrier lay away from the defect, the orbital nearest the gap wasn't the defect's, the changed state wasn't found on it, or a calculation failed. The mean leaves such sites out."]}, {"from_charge": "+1", "to_charge": "0", "above_valence_edge_in_hse06_ev": {"mean": 2.8, "standard_deviation": 0.42, "sites": 6}, "below_conduction_edge_in_hse06_ev": {"mean": 2.65, "standard_deviation": 0.27, "sites": 6}, "above_valence_edge_by_site_in_hse06_ev": [3.17, 3.23, 2.29, 2.82, 2.29, 3.01]}, {"from_charge": "0", "to_charge": "+1", "above_valence_edge_in_hse06_ev": {"mean": 0.72, "standard_deviation": 0.49, "sites": 6}, "below_conduction_edge_in_hse06_ev": {"mean": 4.73, "standard_deviation": 0.22, "sites": 6}, "above_valence_edge_by_site_in_hse06_ev": [1.24, 0.94, 0.23, 0.95, 0.01, 0.97]}, {"from_charge": "0", "to_charge": "−1", "above_valence_edge_in_hse06_ev": {"mean": 5.0, "standard_deviation": 0.17, "sites": 6}, "below_conduction_edge_in_hse06_ev": {"mean": 0.45, "standard_deviation": 0.34, "sites": 6}, "above_valence_edge_by_site_in_hse06_ev": [5.27, 4.96, 5.15, 4.94, 4.84, 4.88], "notes_on_hse06": ["At 1 of the 6 sites it lies within the conduction band."]}, {"from_charge": "−1", "to_charge": "0", "above_valence_edge_in_hse06_ev": {"mean": 2.32, "standard_deviation": 0.67, "sites": 6}, "below_conduction_edge_in_hse06_ev": {"mean": 3.14, "standard_deviation": 0.44, "sites": 6}, "above_valence_edge_by_site_in_hse06_ev": [2.9, 2.57, 1.15, 2.89, 1.95, 2.43]}], "u_by_charge_in_hse06_ev": {"+1": {"mean": 2.03, "standard_deviation": 0.4, "sites": 6}, "0": {"mean": 1.96, "standard_deviation": 0.3, "sites": 6}}, "states_in_hse06": [{"charge": "+2", "sites_where_it_is_the_lowest_of_the_charges_tried_somewhere_in_the_gap": 1, "sites_by_unpaired_electrons": {"0": 6}, "bonds_of_the_added_Mo": {"O": {"mean_number": 2.7, "mean_length_angstrom": 1.86}, "N": {"mean_number": 1.8, "mean_length_angstrom": 1.87}}, "formation_energy_in_r2scan_ev": {"mean": 3.15, "standard_deviation": 0.97, "sites": 6}}, {"charge": "+1", "sites_by_where_its_carriers_lie": {"on or beside the defect": 6}, "sites_where_it_is_the_lowest_of_the_charges_tried_somewhere_in_the_gap": 6, "sites_by_unpaired_electrons": {"1": 6}, "sites_by_element_with_most_spin": {"Mo": 6}, "spin_on_the_added_Mo_where_the_state_has_unpaired_electrons": {"mean": 0.81, "standard_deviation": 0.04, "sites": 6}, "bonds_of_the_added_Mo": {"O": {"mean_number": 2.5, "mean_length_angstrom": 1.87}, "N": {"mean_number": 2.0, "mean_length_angstrom": 2.01}}, "formation_energy_in_r2scan_ev": {"mean": 2.51, "standard_deviation": 0.9, "sites": 6}}, {"charge": "0", "sites_by_where_its_carriers_lie": {"on or beside the defect": 6}, "sites_where_it_is_the_lowest_of_the_charges_tried_somewhere_in_the_gap": 6, "sites_by_unpaired_electrons": {"2": 6}, "sites_by_element_with_most_spin": {"Mo": 6}, "spin_on_the_added_Mo_where_the_state_has_unpaired_electrons": {"mean": 1.59, "standard_deviation": 0.03, "sites": 6}, "bonds_of_the_added_Mo": {"O": {"mean_number": 2.3, "mean_length_angstrom": 1.9}, "N": {"mean_number": 2.2, "mean_length_angstrom": 2.11}}, "formation_energy_in_r2scan_ev": {"mean": 3.83, "standard_deviation": 0.48, "sites": 6}}, {"charge": "−1", "sites_by_where_its_carriers_lie": {"on or beside the defect": 6}, "sites_where_it_is_the_lowest_of_the_charges_tried_somewhere_in_the_gap": 6, "sites_by_unpaired_electrons": {"3": 5, "1": 1}, "sites_by_element_with_most_spin": {"Mo": 6}, "spin_on_the_added_Mo_where_the_state_has_unpaired_electrons": {"mean": 2.17, "standard_deviation": 0.6, "sites": 6}, "bonds_of_the_added_Mo": {"O": {"mean_number": 2.7, "mean_length_angstrom": 2.04}, "N": {"mean_number": 2.0, "mean_length_angstrom": 2.14}, "Si": {"mean_number": 0.2, "mean_length_angstrom": 2.53}}, "formation_energy_in_r2scan_ev": {"mean": 6.96, "standard_deviation": 0.29, "sites": 6}}], "film": {"cells": 6, "atoms_in_a_cell": {"N": 20, "O": 50, "Si": 40}, "atoms_of_all_its_cells_by_number_of_bonds_in_r2scan": {"N": {"2": 3, "3": 117}, "O": {"2": 298, "3": 2}, "Si": {"3": 1, "4": 239}}, "density_in_r2scan_rvv10_g_per_cm3": 2.5, "static_dielectric_constant_in_r2scan": 4.69, "electronic_dielectric_constant_in_r2scan": 2.55, "gap_in_hse06_ev": 5.45, "gap_in_r2scan_ev": 4.48, "cells_found_to_trap_one_hole_stably_with_nothing_added_in_hse06": "6 of 6", "level_of_that_hole_above_valence_edge_in_hse06_ev": {"mean": 0.21, "standard_deviation": 0.18, "sites": 6}, "cells_found_to_trap_one_electron_stably_with_nothing_added_in_hse06": "6 of 6", "level_of_that_electron_above_valence_edge_in_hse06_ev": {"mean": 4.62, "standard_deviation": 0.86, "sites": 6}}, "notes_on_the_results": {"warnings": ["HSE06 often shares a hole between two O in silica, as at five of our six sites of Al there, where spin resonance finds it on one."]}, "run_times": ["a batch of r²SCAN relaxations in our DFT code, 94 runs (110 atoms): 12 to 981 s each on 16 vCPUs (AMD EPYC, Intel Xeon).", "a batch of r²SCAN single points in our DFT code, 6 runs (110 atoms): 8 to 16 s each on 16 vCPUs (AMD EPYC).", "a batch of HSE06 relaxations in our DFT code, 36 runs (110 atoms): 52 to 1,023 s each on 16 vCPUs (AMD EPYC, Intel Xeon).", "a batch of HSE06 single points in our DFT code, 12 runs (110 atoms): 26 to 1,172 s each on 16 vCPUs (AMD EPYC)."]}